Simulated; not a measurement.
{"formula": "LaMgCo", "space_group": "P-1", "property": "relaxed structure and formation energy", "method": {"name": "r²SCAN", "program": "dft", "known_error": "On magnetic metals in our tests, it missed measured formation enthalpies by 0.08 eV per atom and volumes by 2% on average. Its competing phases and elements may have used any of our builds. Put on one zero, their energies agreed within 0.13 meV per atom in nine of ten, but about one magnetic run in fifty ended in another state."}, "notes": ["A learned potential took the relaxation's first steps, and DFT finished it. No distortion of lower symmetry was looked for, except any that an order of spins or orbitals brings, so the crystal may be unstable against one.", "The hull is built from a list of measured and predicted phases of these elements, in the same method. Most of those were relaxed by a learned potential and then loosely by DFT, which in a few left the potential's cell as it was.", "In our tests the cohesive energies of 22 transition metals missed by 0.4 eV per atom on average, and a compound carries its elements' errors in proportion.", "The states at the Fermi level are averaged over about 0.1 eV.", "The formation energy is relative to double hcp La, hcp Mg and ferromagnetic fcc Co (lower in r²SCAN than its usual form).", "r²SCAN puts the magnetic metals Cr, Fe and Co too low in energy beside many of their compounds, so one that has been made can seem unstable, most of all where that element is among its competing phases. In our tests, the formation energies of CoSb, Co₂P, Zr₂Co, HfCo₂, FeGe, FeSi and Cr₃Si lay about 0.1 to 0.2 eV per atom above measured ones, but those of Pt's alloys with Cr or Fe (CrPt₃, FePt, FePt₃ and Fe₃Pt) lay about as far below.", "r²SCAN can give a metal moments that are too large, or that the real one lacks, and can choose the wrong order."], "structure": {"cell": {"a": 4.795, "b": 5.136, "c": 5.687, "alpha": 79.5, "beta": 87.89, "gamma": 88.73}, "sites": [["La", "2i", 0.2497, 0.0865, 0.2004], ["Mg", "2i", 0.2418, 0.4758, 0.6532], ["Co", "2i", 0.2769, 0.5706, 0.1022]], "relaxed_in": "r²SCAN", "before_relaxation": {"source": "a calculated one from the Alexandria database", "space_group": "P2_1/m", "cell": {"a": 5.184, "b": 4.81, "c": 5.486, "beta": 101.26}, "sites": [["La", "2e", 0.1018, 0.25, 0.3006], ["Mg", "2e", 0.482, 0.25, 0.8463], ["Co", "2e", 0.6165, 0.25, 0.3889]]}}, "values": {"formation_energy_eV_per_atom": 0.041, "energy_above_hull_meV_per_atom": 140, "cohesive_energy_eV_per_atom": 3.42, "band_gap_eV": 0.0, "states_at_fermi_level_per_eV_per_atom": 0.54, "unenhanced_sommerfeld_coefficient_mJ_per_K2_per_mol_of_atoms": 1.27, "density_g_per_cm3": 5.36, "volume_Å3_per_atom": 22.93, "magnetic_order": "ferromagnetic", "kind_of_order_is_decided_in_this_method": true, "net_moment_μB_per_formula_unit": 1.05, "dimensions_of_bonding": 3, "is_polar": false, "nearest_neighbours_Å": {"La–Co": 2.45, "Mg–Co": 2.7}, "neighbours": {"La": "4 Co (1 at 2.45, 1 at 2.80 and 2 at 3.16 to 3.38 Å, the nearest two 155° apart), 7 Mg at 3.38 to 3.73 Å and 2 La at 3.46 and 3.60 Å", "Mg": "4 Co at 2.70 to 3.08 Å, 2 Mg at 2.93 and 2.96 Å and 2 La at 3.38 and 3.41 Å", "Co": "4 La (1 at 2.45, 1 at 2.80 and 2 at 3.16 to 3.38 Å), 2 Co at 2.55 and 3.09 Å and 4 Mg at 2.70 to 3.08 Å"}, "lowest_mixture_of_other_formulas": [{"formula": "LaMg3", "space_group": "Fm-3m", "share_of_atoms": 0.444, "formation_energy_eV_per_atom": -0.152, "structure_is_from": "the Materials Project"}, {"formula": "LaCo", "space_group": "P6_3/mmc", "share_of_atoms": 0.333, "formation_energy_eV_per_atom": -0.07, "structure_is_from": "our own calculations"}, {"formula": "LaCo3", "space_group": "R-3m", "share_of_atoms": 0.222, "formation_energy_eV_per_atom": -0.036, "structure_is_from": "Alexandria"}], "energy_above_that_mixture_meV_per_atom": 140}, "notes_on_the_results": {"notes": ["The crystal's relaxation began in space group P2_1/m with 6 atoms in the primitive cell, and didn't keep that symmetry.", "Another structure of this formula, one from Alexandria in space group Cmcm, lies 63 meV per atom below the crystal. That structure has a formation energy of −0.022 eV per atom and 24.4 Å³ per atom, and is listed with 6 atoms in its primitive cell. On its own mesh of k-points, that structure's gap is zero in r²SCAN."]}, "run_times": {"relaxation_and_ground_state": ["The learned potential PET-OMat, first guess at the structure, which DFT may not use (6 atoms): 9 s on 4 vCPUs (AMD EPYC).", "r²SCAN single point, 7 runs (6 atoms): from 6 s (80 k-points, spin-polarised) to 45 s (336 k-points, spin-polarised, light settings) on 4 vCPUs (AMD EPYC), summing to 2.9 min.", "r²SCAN single point, 21 runs (spin-polarised): from 11 s (12 atoms, 168 k-points, light settings) to 67 s (12 atoms, 336 k-points) on 16 vCPUs, summing to 11 min.", "r²SCAN relaxation, 6 runs (spin-polarised): from 30 s (12 atoms, 144 k-points, 7 steps) to 1.8 min (12 atoms, 144 k-points, 10 steps) on 16 vCPUs, summing to 6.5 min.", "r²SCAN single point with band energies (6 atoms, 672 k-points, bands at 777 k-points, spin-polarised): 48 s on 16 vCPUs (Intel Xeon).", "Together these used 5.0 vCPU-hours."]}}